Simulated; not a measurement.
{"formula": "YFe3", "space_group": "R-3m", "property": "relaxed structure and ground state", "method": {"name": "r²SCAN", "program": "VASP 6.6.1", "in_general": "The crystal is relaxed with density functional theory in VASP, a plane-wave PAW code, using r²SCAN, a meta-GGA functional, with spin. DFT starts from a learned potential's guess (PET-MAD or PET-OMat) where that lies near the starting structure, and from the starting structure too where the guess goes far. A few collinear magnetic orders are tried wherever a moment survives, and the relaxation keeps the starting symmetry unless such an order lowers it. All this is at 0 K, for perfectly ordered crystals, without zero-point energy, spin–orbit coupling, a Hubbard U or long-range dispersion forces. VASP gives the energies, forces and stresses, and our own optimiser moves the atoms and the cell, with the stress corrected for the finite cutoff.", "caveats": ["In our tests r²SCAN made most magnetic metals' net moments too large, a few by over half. A weak moment can be several times too large, and even a large one may not be real.", "r²SCAN puts the magnetic metals Cr, Fe and Co too low in energy beside many of their compounds, so one that has been made can seem unstable, most of all where that element is among its competing phases. In our tests, the formation energies of CoSb, Co₂P, Zr₂Co, HfCo₂, FeGe, FeSi and Cr₃Si lay about 0.1 to 0.2 eV per atom above measured ones, but those of Pt's alloys with Cr or Fe (CrPt₃, FePt, FePt₃ and Fe₃Pt) lay about as far below."]}, "notes": ["r²SCAN puts the magnetic metals Cr, Fe and Co too low in energy beside many of their compounds, so one that has been made can seem unstable, most of all where that element is among its competing phases. In our tests, the formation energies of CoSb, Co₂P, Zr₂Co, HfCo₂, FeGe, FeSi and Cr₃Si lay about 0.1 to 0.2 eV per atom above measured ones, but those of Pt's alloys with Cr or Fe (CrPt₃, FePt, FePt₃ and Fe₃Pt) lay about as far below.", "In our tests r²SCAN made most magnetic metals' net moments too large, a few by over half. A weak moment can be several times too large, and even a large one may not be real."], "structure": {"cell": {"a": 5.189, "c": 24.343}, "sites": [["Y", "3a", 0, 0, 0], ["Y", "6c", 0, 0, 0.1421], ["Fe", "3b", 0, 0, 0.5], ["Fe", "6c", 0, 0, 0.3325], ["Fe", "18h", 0.1652, 0.8348, 0.4135]], "relaxed_in": "r²SCAN", "starting_structure": "a calculated one from the Materials Project", "before_relaxation": {"space_group": "R-3m", "cell": {"a": 5.147, "c": 24.315}, "sites": [["Y", "3a", 0, 0, 0], ["Y", "6c", 0, 0, 0.142], ["Fe", "3b", 0, 0, 0.5], ["Fe", "6c", 0, 0, 0.3326], ["Fe", "18h", 0.166, 0.834, 0.4143]]}}, "values": {"volume_Å3_per_atom": 15.77, "density_g_per_cm3": 6.75, "formation_energy_eV_per_atom": 0.014, "cohesive_energy_eV_per_atom": 4.52, "band_gap_eV": 0.0, "magnetic_order": "ferrimagnetic", "net_spin_moment_μB_per_formula_unit": 6.53, "largest_atomic_spin_moment_μB": 2.7}, "notes_on_the_results": {"notes": ["Relaxed YFe₃: space group R-3m, 12 atoms in the primitive cell, 15.77 Å³ per atom, 6.75 g/cm³", "Neighbours: Y1 has 18 Fe (6 at 3.00 and 12 at 3.25 Å) and 2 Y at 3.46 Å. Y2 has 12 Fe (6 at 3.00, 3 at 3.05 and 3 at 3.10 Å) and 4 Y (3 at 3.23 and 1 at 3.46 Å). Fe1 has 6 Fe at 2.58 Å and 6 Y at 3.05 Å [icosahedron]. Fe2 has 9 Fe (3 at 2.45, 3 at 2.47 and 3 at 3.00 Å) and 3 Y at 3.00 Å. Fe3 has 7 Fe at 2.45 to 2.62 Å and 5 Y (2 at 3.00, 1 at 3.10 and 2 at 3.25 Å) [icosahedron].", "Formation energy: 0.014 eV per atom, from hcp Y (space group P6_3/mmc, ferromagnetic in r²SCAN, unlike the real metal; the moments lower it by about 40 meV per atom) and ferromagnetic bcc Fe (space group Im-3m).", "Cohesive energy: 4.52 eV per atom, from free atoms. The elements' own are Y 4.13, Fe 4.66. These all leave out spin–orbit coupling, which usually lowers a free atom's energy more than a bound one's, and so would probably lower the crystal's cohesive energy by up to about 0.06 eV per atom.", "Magnetism: ferrimagnetic, with a net moment of 6.53 μB per formula unit (μ₀M = 1.206 T). The moments within atomic spheres, whose radii are about 0.4 of each atom's shortest bond and so grow with it, are Y1 −0.39, Y2 −0.52, Fe1 2.56, Fe2 2.70, Fe3 2.69 μB.", "This is the lowest state found from 15 collinear starts. On the structure relaxed from parallel spins, rougher runs with fewer k-points give the states these energies in meV per Fe, by the share of pairs that are opposed: parallel on Fe1, Fe2 and Fe3 with Y2 opposed, 0; none of Fe2–Fe3 at 2.45 Å, all at 2.47 Å and none of Fe1–Fe3 at 2.58 Å, +118; all of Fe2–Fe3 at 2.45 Å, none at 2.47 Å and none of Fe1–Fe3 at 2.58 Å, +122. With each relaxed and with the full k-points, the best other state whose large spins aren't parallel lies 103 meV per Fe higher. The list leaves out further states, from +164 up.", "Band gap (r²SCAN): none, so it is a metal. The density of states at the Fermi level, averaged over about 0.1 eV, is 0.60 per eV per atom. Its spin polarisation is 47%, in favour of the minority spin."]}, "run_times": {"this_calculation": ["VASP, r²SCAN single point, 2 runs (12 atoms, light settings): 5.2 min (32 k-points, spin-polarised) and 17 min (196 k-points) on 4 vCPUs (Intel Xeon).", "VASP, r²SCAN single point, 17 runs (spin-polarised): from 5.7 min (12 atoms, 196 k-points, light settings) to 87 min (24 atoms, 98 k-points, light settings) on 16 vCPUs, summing to 7.5 h.", "The learned potential PET-OMat, finite-difference Hessian to precondition DFT's relaxation, 4 runs: from 9 s (24 atoms) to 14 s (12 atoms) on 4 vCPUs, summing to 44 s.", "VASP, r²SCAN relaxation, 2 runs (12 atoms, 108 k-points, spin-polarised, 4 steps): 20 to 21 min each on 16 vCPUs.", "VASP, r²SCAN relaxation, 2 runs (24 atoms, 64 k-points, spin-polarised, 5 steps): 55 to 68 min each on 32 vCPUs (AMD EPYC).", "VASP, r²SCAN single point with band energies (12 atoms, 256 k-points, bands at 90 k-points, spin-polarised): 29 min on 16 vCPUs (AMD EPYC).", "Together these used 206 vCPU-hours."]}}